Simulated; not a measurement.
{"formula": "Hg3AsS4Cl", "space_group": "P6_3mc", "property": "Seebeck coefficient against doping and temperature", "of": {"carriers": "holes"}, "method": {"name": "Boltzmann equation at a constant relaxation time, on r²SCAN's bands with spin–orbit coupling", "program": "The DFT code and BoltzTraP2 26.3.1", "known_error": "In our only tests with gaps over 1 eV in r²SCAN, on three oxides and TiCoSb, whose gaps reach 2.2 eV, it fell short of all 14 measured coefficients, typically by a third. Our checks add no k-points between the lines that a note describes, so a value can occasionally be off by several times what they show, above all where many bands cross near an edge, as in a supercell."}, "notes": ["Each mass is that of one parabolic band with as many holes and the same conductivity or Seebeck coefficient.", "The values without an axis are for grains of all orientations side by side.", "While one sign of carrier conducts, the coefficient depends on how the relaxation time changes with energy, and not on its length. The second set of values has scattering in proportion to the density of states, which in doped crystals missed measurements by more, nearly always falling short, and sometimes had the wrong sign.", "The highest power factor is sought among the dopings of 10¹⁷ to 10²¹ per cm³ that give the coefficient the carriers' own sign, and leave the Fermi level within 0.5 eV of the gap.", "Doping only moves the Fermi level in the static crystal's bands, which is crude at 10²¹ per cm³. Phonon drag and polarons are left out, and whether the crystal can be so doped or so heated isn't calculated.", "The remaining notes are on the crystal's structure and ground state.", "The gap in r²SCAN is typically 20 to 30% too narrow, by our tests."], "caution": "The crystal's structure or ground state is in some doubt; see the notes after the results.", "structure": {"cell": {"a": 7.511, "c": 9.263}, "sites": [["Hg", "6c", 0.4967, 0.5033, 0], ["As", "2a", 0, 0, 0.0166], ["S", "2b", "1/3", "2/3", 0.1349], ["S", "6c", 0.1487, 0.8513, 0.3853], ["Cl", "2b", "1/3", "2/3", 0.7115]], "relaxed_in": "r²SCAN", "starting_structure": "a measured one from the Crystallography Open Database"}, "values": {"net_doping_per_cm3": [1e+18, 1e+19, 1e+20, 1e+21], "seebeck_coefficient_microvolt_per_K": {"300 K": [668, 470, 271, null], "600 K": [713, 515, 315, 111], "900 K": [738, 539, 340, 137]}, "seebeck_coefficient_with_scattering_by_density_of_states_microvolt_per_K": {"300 K": [671, 473, 277, null], "600 K": [723, 525, 326, 119], "900 K": [741, 544, 344, 136]}, "seebeck_coefficient_by_axis_microvolt_per_K": {"a": {"300 K": [664, 466, 268, 73], "600 K": [713, 514, 315, 112], "900 K": [750, 552, 354, 162]}, "c": {"300 K": [669, 471, 272, null], "600 K": [713, 515, 316, 111], "900 K": [735, 537, 337, 132]}}, "conductivity_over_relaxation_time_1e18_per_ohm_m_s": {"300 K": [0.014, 0.14, 1.4, 14], "600 K": [0.014, 0.14, 1.4, 13], "900 K": [0.013, 0.13, 1.3, 12]}, "conductivity_over_relaxation_time_by_axis_1e18_per_ohm_m_s": {"a": {"300 K": [0.0036, 0.036, 0.35, 3.3], "600 K": [0.0033, 0.033, 0.33, 3.1], "900 K": [0.0031, 0.031, 0.31, 3.0]}, "c": {"300 K": [0.036, 0.36, 3.6, 34], "600 K": [0.034, 0.34, 3.4, 32], "900 K": [0.032, 0.32, 3.2, 29]}}, "undoped_seebeck_coefficient_microvolt_per_K": {"900 K": -663}, "undoped_seebeck_coefficient_with_scattering_by_density_of_states_microvolt_per_K": {"900 K": -966}, "undoped_seebeck_coefficient_by_axis_microvolt_per_K": {"a": {"900 K": -966}, "c": {"900 K": null}}, "undoped_conductivity_over_relaxation_time_1e18_per_ohm_m_s": {"900 K": 0.00023}, "undoped_conductivity_over_relaxation_time_by_axis_1e18_per_ohm_m_s": {"a": {"900 K": 0.00026}, "c": {"900 K": 0.00016}}, "undoped_carriers_of_each_sign_per_cm3": {"900 K": 3100000000000000.0}, "fermi_level_below_the_valence_band_top_eV": {"300 K": [-0.14, -0.08, -0.02, 0.08], "600 K": [-0.33, -0.21, -0.09, 0.08], "900 K": [-0.53, -0.35, -0.16, 0.06]}, "conductivity_mass_in_electron_masses": {"300 K": [2.0, 2.0, 2.0, 2.1], "600 K": [2.1, 2.1, 2.1, 2.2], "900 K": [2.2, 2.2, 2.2, 2.4]}, "seebeck_mass_in_electron_masses": {"300 K": [3.9, 3.9, 3.8, null], "600 K": [2.7, 2.7, 2.7, 2.0], "900 K": [2.2, 2.2, 2.2, 1.8]}, "highest_power_factor_over_relaxation_time_1e10_W_per_m_K2_s": {"300 K": null, "600 K": 20, "900 K": 24}, "doping_at_that_power_factor_per_cm3": {"300 K": null, "600 K": 4e+20, "900 K": 6e+20}, "seebeck_coefficient_at_that_power_factor_microvolt_per_K": {"300 K": null, "600 K": 184, "900 K": 185}, "gap_of_these_bands_eV": 1.75}, "ground_state": {"method": "r²SCAN", "program": "dft", "energy_above_hull_meV_per_atom": 11, "magnetic_order": "none"}, "notes_on_the_results": {"notes": ["The bands have a gap of 1.75 eV, against a gap of 1.75 eV without spin–orbit coupling.", "Within 0.3 eV of their top, the valence bands have maxima at K (2 valleys). Valleys with a barrier of under 15 meV between them count as one. Where two bands cross, the interpolation can make the crossing look like a valley.", "The sums count the calculated bands' states within 1.2 eV of the band edges, with BoltzTraP2's limit on the Fermi function's argument (fd._FD_XMAX) set to 60. For the second set, our script finds the mean squared velocity at each energy in bins of 0.005 meV, on up to eight randomly shifted k-meshes.", "BoltzTraP2 interpolated the bands from 178 k-points that symmetry leaves distinct, and misses further points near the edges by about 1 meV. The crystal's lattice planes lie up to 9.3 Å apart, so each k-point near a band edge was put on a line of 16 across the zone, at right angles to those planes. As a check, the sums were repeated with lines of half as many, and with a Fourier series that is smoother from one line to the next, each time with other random shifts. That changes the given tables of Seebeck coefficients and conductivities by 4% or less, with a coefficient's size taken as at least 86 μV/K and at most 500. Any that it changes by over 5%, or doesn't give, is null, as is an axis's coefficient wherever its conductivity is. So is any mass or power factor that rests on one, or itself changes by over 10%, or whose best doping isn't settled.", "The undoped values hang on the gap, and the coefficient above all on the assumption that electrons and holes have the same relaxation time. At 900 K they hold only for a perfect crystal, since a real one's defects can outnumber so few carriers. At 300 and 600 K so few carriers cross the gap that they aren't given.", "The remaining notes are on the crystal's structure and ground state.", "Its volume ends 5% larger than in the measured structure from which it began, which is beyond the usual error."]}, "run_times": {"this_property": ["r²SCAN+SOC single point with band energies, 4 runs (18 atoms, 3×3×3 k-mesh): from 32 s (bands at 20 k-points) to 66 s (bands at 80 k-points) on 16 vCPUs, summing to 3.4 min.", "r²SCAN+SOC single point with band energies (18 atoms, 3×3×3 k-mesh, bands at 102 k-points): 2.6 min on 16 vCPUs (Intel Xeon).", "BoltzTraP2, band interpolation and Boltzmann transport, 3 runs (18 atoms, 32 bands): from 38 s to 42 s (both of those: 178 irreducible k-points) on 4 vCPUs (AMD EPYC), summing to 2.0 min.", "BoltzTraP2, band interpolation and search for valleys (18 atoms, 32 bands, 82 irreducible k-points): 4 s on 4 vCPUs (AMD EPYC).", "Together these used 1.7 vCPU-hours."]}}